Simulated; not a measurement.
{"title": "Selective deposition: Ru(EtCp)₂ [bis(ethylcyclopentadienyl)ruthenium] on a layer of the inhibitor SiMe₃(NMe₂) [(dimethylamino)trimethylsilane] on bare WC(0001), ending in W", "layer": {"each_molecule_binds_by": "SiMe₃(NMe₂) → SiC₄H₁₂N* + CH₃*", "molecules_in_the_full_cell": 1, "molecules_per_nm2": 1.1, "note": "The layer is taken as given here, whether or not it would form and last at a process's temperature."}, "notation": "A star marks what is bound to the surface, and an inhibitor's group is written as its formula in square brackets.", "series": [{"series": "Selective deposition: Ru(EtCp)₂ [bis(ethylcyclopentadienyl)ruthenium] on a layer of SiMe₃(NMe₂) [(dimethylamino)trimethylsilane] on each surface", "what_changes": "the surface"}, {"series": "Selective deposition: each precursor on a layer of SiMe₃(NMe₂) [(dimethylamino)trimethylsilane] on bare WC(0001), ending in W", "what_changes": "the precursor"}, {"series": "Selective deposition: Ru(EtCp)₂ [bis(ethylcyclopentadienyl)ruthenium] on a layer of each inhibitor on bare WC(0001), ending in W", "what_changes": "the inhibitor"}], "method": {"slab": "The slab was cut from the bulk crystal, with 7 atomic layers, and W outermost on both sides. The lowest 3 are held at the bulk's places. Learned potentials proposed the layer's packing. For this record DFT relaxed all but the 36 held atoms of the slab's 106 (W₄₈SiC₄₁H₁₅N), in a periodic cell of 10.07 by 10.07 Å at 120° (0.88 nm²) that is 30 Å high.", "dft": "Plane-wave PAW DFT, with a cutoff of 510 eV (around which the plane waves fade out), a 2×2 mesh of k-points shifted from Γ by 0.5 and 0.5 of a step, Gaussian smearing of 0.2 eV and a dipole correction. Each gas is one molecule in a box, at the same cutoff. Structures were converged on r²SCAN+rVV10's own forces, to 0.05 eV/Å, or at worst 0.1, unless a doubt says otherwise, by our optimiser, in which a learned potential only chooses the next point. Each energy is then a single point with a search for lower electronic states, magnetic ones included. The values in optB88-vdW and rev-vdW-DF2 are such single points on r²SCAN+rVV10's structures, and not those methods' own minima or saddles.", "search": "The structures were proposed by the potential PET-MAD (PET-MAD-S 1.6, learned from r²SCAN without spin), with D3(BJ) added. For binding, the whole precursor was dropped on the layer from up to 32 starts, and the lowest were briefly annealed with the layer. A reaction's own start counts as bound too, unless the potential's way in to it has a hump that would hinder it. A lower start behind such a hump is noted, or listed as a reaction if it binds by over 1.8 eV. Each search's energies count from the lowest, in DFT, of a few forms of the layer alone, among them any lower one that it had itself made. These reactions were searched, unless a note says otherwise: the sort that is fastest on the clean face and up to two others, at the roomiest places that the layer leaves, and the likeliest of a few sorts of attack on the inhibitor. For each, the precursor was lowered into the layer from up to 32 starts, held with its bonds half made, and annealed. The lowest structures were climbed to saddles, or scanned along those bonds. Where the top was low, the precursor was also drawn back out by stages, to look for a higher point on its way in. DFT then converged the best path's top and its products, but didn't follow the path between them. A saddle has a negative curvature in DFT along the reacting bonds, and may have soft unstable motions besides. Where none was reached, the top is a structure that springs held, without the springs' energy, which can lie above or below the true saddle. Where the way in has a top too, the values are for the one whose free energy at 500 K is estimated to be higher, and each rate takes whichever is higher by its own method and temperature. A second learned potential also annealed some of the best structures, and its structure is used where DFT found that clearly lower. A lower pose or path, or another reaction altogether, may exist.", "states": "All of these are r²SCAN+rVV10's, unless a key names another method. An atom's number is its place in the cell, and a bonded neighbour is any atom within about 1.3 times the sum of the covalent radii, which at a saddle can be a mere contact. Energies count from the surface before the step, with any arriving gas far away. The dipole is the whole cell's, and is positive where its positive end is on top. The room above a site is the mean distance to the inhibitors' nearest heavy atom from points 1.5, 3 and 4.5 Å above it, each counted up to 6 Å. Positions are those of the precursor and the atoms that hold it, with the vacuum along +z.", "rates": "Rates are by transition-state theory, from each named method's energies on r²SCAN+rVV10's structures, with a value for each temperature. The spread is the range of the methods' logarithms. rev-vdW-DF2 and optB88-vdW are close kin, so their agreement shows little. Gases are ideal, with their translation, rigid rotation, symmetry number and spin. Estimated vibrations come from a rule of ours, which turns a gas's rigid motions into soft vibrations and is fitted to calculated ones, so their prefactors are only typical ones. On 919 calculated states, most of them outside that fit, it misses the free energy's thermal part by 12% on average (about 13-fold in a rate at 280 °C), and by far more with bulky ligands, so it's shifted to match a like calculated state where there is one. For a bulky precursor that is bonded or reacting on an insulator's layer, that shift instead comes from fits of ours to how tightly its structure is held, made on about 4,000 calculated states. With each face left out in turn, they miss those states' thermal part by 5% on average (about threefold in a rate at 250 °C). They're less sure in the most crowded states, and at a top that is no saddle. On a conductor's layer the same fits are used, and are less sure, since they were made on insulators. They're corrected there by half of their mean miss on the clean face, for that precursor or else for others. Every site is taken to cover 0.2 nm², to match the calculated one, to ignore its neighbours and to trap each molecule that strikes it while it's empty. Desorption follows from that by detailed balance. “At once” marks a constant over kT/h, about 10¹³ s⁻¹, where this theory fails and no spread is given. A reaction's rate is how fast an unreacted site is converted for good, if that were its only reaction. A product can fall back until its by-product leaves, or until a further step uses it up, which is assumed to take a second. Only the time that a site spends unreacted is counted, so a rate can exceed that step's. An H atom that splits off an arriving molecule on a metal is assumed not to return. The rate includes the wait for a molecule, so it can't exceed the collisions, and methods that all reach that limit may still differ on the barrier. Tunnelling, other conformers and a weakly bound molecule's free gliding are left out, so the spread isn't the whole error. These are single steps on an ideal face, and not rates of growth."}, "known_errors": ["This method's transition states missed our check against measurements: r²SCAN+rVV10 put 18 of 19, mostly of small molecules on silicon and metals, lower against the gas than experiments do, and was off by 0.38 eV on average (76% of their mean size, or 3.7 decades in a rate at 250 °C), and rev-vdW-DF2 by 0.30 eV (59%). A second check judged r²SCAN+rVV10's mean errors by pass marks that we fixed beforehand. Its measurements are mostly of small molecules, and its desorptions mostly of weakly bound ones, near 200 K. The 55 free-energy barriers to desorption from metals were 22% off, mostly too high, which passes, but is no better than guessing one value for all (rev-vdW-DF2 was 30% off, mostly too low, and misses). Without Au and Ag r²SCAN+rVV10's error is 32%, which would miss. The 31 on bare oxides and graphite were 18% off, which passes (rev-vdW-DF2 was 29% off, and misses). The 20 prefactors of desorption were 1.5 decades off, mostly too high, which only just passes, but is no better than guessing one value for all. The 16 free-energy barriers to a first reaction on metals were 26% off, mostly too low, which misses (rev-vdW-DF2 was 26% off, mostly too low, and misses). The 14 free-energy barriers to a layer's decomposition on metals were 51% off, mostly too high, which misses, and is no better than guessing one value for all (rev-vdW-DF2 was 50% off, and misses). The worst was four times too high, in a perfect layer that left its fragments no free site, and 3 more layers gave no value. The 10 chances that a precursor reacts at a collision were 4.2 decades off, too high in 8, which misses, and is no better than guessing one value for all (rev-vdW-DF2 was 4.0 decades off, too high in 8, and misses). About half of those references are our estimates from the dose that saturates a face, whereas the calculation is for its best site. The 12 chances that H₂ or CH₄ reacts at a collision with a metal were 1.6 decades off, too high in 12, which passes (rev-vdW-DF2 was 1.0 decades off, too high in 10, and passes). The 43 full layers' densities were 27% off, which misses. On metals the outcome was right for 42 of 43 molecules that react on heating, and 18 of 27 that leave whole, which misses. Another 5 of its slowest cases hadn't ended. No rate was checked for a precursor of Mo, Ru or Hf, on a native oxide, or for any precursor on a layer.", "The layer is one packing in a small periodic cell, on an ideal slab, and a missing molecule repeats in every cell. A real layer has a range of gaps, and boundaries and dirt, and can spread aside to make room. A co-reactant can also change it, as by hydrolysing a silane's remaining ligands. So these numbers don't say whether a real film grows. No barrier in a layer has been checked against a measurement.", "Forty cases on layers were searched again, from another seed and with twice the effort. In r²SCAN+rVV10, 76 bound states moved by 0.06 eV on average (5% of the binding), and three were lower by 0.2 to 0.9 eV. 126 reactions' tops moved by 0.15 eV (13% of their mean distance from the gas's level): 12 were lower by 0.2 to 1.3 eV, and 14 higher by 0.2 to 1.0. So the fastest rate at 250 °C moved over a hundredfold on 17 of 75 faces. Both searches share their potentials and their rules for sites, and can miss the same path.", "Outside the rates, energies are electronic ones, extrapolated to no smearing, with no zero-point, thermal or entropy terms and no spin–orbit coupling. They hold for this slab and coverage, and the slab's size wasn't varied for this case.", "These are calculated steps on ideal slabs, and no forecast of whether or where a film grows, even where the methods agree. A rule that we built on such steps called 22 of 50 published cases of selective deposition rightly (44%), where always saying “no selectivity” gets 25."], "on_the_full_layer": {"the_layer_alone": {"room_above_the_roomiest_site_Å": 3.2, "work_function_eV": 3.35, "dipole_e_Å": 0.85}, "binding": {"doubts": ["Some of these results are doubtful; see the notes after them."], "value": {"quantity": "adsorption energy of the whole precursor, which is negative where it binds", "eV": {"r²SCAN+rVV10": -0.97, "optB88-vdW": -1.19, "rev-vdW-DF2": -0.86}, "agreement": "The slab's 3 methods with dispersion agree on the sign, and span 0.33 eV, or 34% of r²SCAN+rVV10's value."}, "held_by": "no bond or hydrogen bond, going by distances", "shortest_distances_Å": {"its H to an inhibitor's H": 2.01}, "height_of_its_Ru_above_the_undisturbed_layer's_highest_heavy_atom_Å": 2.8, "bader_charge_of_the_bound_molecule_e": -0.05, "notes_on_the_results": {"doubts": ["The bound precursor comes within 2.6 Å of its periodic image, so its energy includes that contact."]}}, "reactions": [{"sort": "scission of one of its C–H bonds", "equation": "Ru(EtCp)₂ → C₁₄H₁₇Ru* + H*, by C–H scission", "outcome": "DFT converged a saddle. On the way in between the inhibitors, the potential found no hump that lay above both its own top of the reaction and a level 1.1 eV under the gas.", "doubts": ["Some of these results are doubtful; see the notes after them."], "values": [{"quantity": "energy of the saddle, from the layer and the gas apart", "eV": {"r²SCAN+rVV10": -0.13, "optB88-vdW": -0.26, "rev-vdW-DF2": -0.08}, "agreement": "The slab's 3 methods with dispersion agree on the sign, and span 0.18 eV, or 138% of r²SCAN+rVV10's value."}, {"quantity": "barrier, from the bound precursor to the saddle", "eV": {"r²SCAN+rVV10": 0.84, "optB88-vdW": 0.93, "rev-vdW-DF2": 0.78}, "agreement": "The slab's 3 methods with dispersion span 0.15 eV, or 18% of r²SCAN+rVV10's value."}, {"quantity": "that top less the same reaction's on the clean face, each from its own reactants apart, in its own cell and at its own best site, which needn't be the same one", "eV": {"r²SCAN+rVV10": 2.53, "optB88-vdW": 2.13, "rev-vdW-DF2": 2.39}, "agreement": "The slab's 3 methods with dispersion agree on the sign, and span 0.40 eV, or 16% of r²SCAN+rVV10's value."}, {"quantity": "reaction energy with all the products on the surface, from the layer and the gas apart", "eV": {"r²SCAN+rVV10": -1.22, "optB88-vdW": -1.28, "rev-vdW-DF2": -1.12}, "agreement": "The slab's 3 methods with dispersion agree on the sign, and span 0.16 eV, or 13% of r²SCAN+rVV10's value."}], "states": [{"state": "the reaction's top", "energy_eV": -0.13, "lengths_Å": {"C113–H122": 1.5, "H122–W76": 1.86, "C113–W76": 2.33}, "height_of_its_Ru_above_the_undisturbed_layer's_highest_heavy_atom_Å": 1.1, "bonded_neighbours_Å": {"W76": "H122 1.86, C64 2.16, C72 2.20, C61 2.21, C113 2.33", "C113": "C114 1.44, C112 1.45, Ru107 2.30, W76 2.33", "H122": "W76 1.86"}, "bader_charges_e": {"W76": 0.93, "C113": -0.34, "H122": -0.1}, "work_function_eV": 3.08, "dipole_e_Å": 0.98}, {"state": "the products on the surface", "energy_eV": -1.22, "lengths_Å": {"C113–H122": 2.69, "H122–W76": 1.96, "C113–W76": 2.24}, "height_of_its_Ru_above_the_undisturbed_layer's_highest_heavy_atom_Å": 0.9, "bonded_neighbours_Å": {"W76": "H122 1.96, C64 2.17, C72 2.18, C113 2.24, C61 2.25", "C113": "C114 1.46, C112 1.47, W76 2.24, Ru107 2.33", "H122": "W77 1.96, W76 1.96, W79 1.97"}, "bader_charges_e": {"W76": 1.17, "C113": -0.46, "H122": -0.55}, "work_function_eV": 3.0, "dipole_e_Å": 1.02}], "positions_Å": {"the reaction's top": "C61 -0.83 4.35 13.12; C64 1.67 2.91 13.10; C72 -0.85 1.45 13.10; W76 0.04 2.87 14.52; Ru107 0.72 3.18 18.87; C108 0.36 1.07 18.71; C109 1.75 1.29 18.47; C110 2.90 0.68 19.21; C111 2.51 0.04 20.54; C112 1.83 2.10 17.29; C113 0.52 2.34 16.73; C114 -0.38 1.74 17.69; H115 -0.06 0.48 19.52; H116 3.67 1.44 19.38; H117 3.37 -0.07 18.56; H118 1.83 -0.80 20.40; H119 3.40 -0.34 21.06; H120 2.02 0.77 21.19; H121 2.76 2.46 16.84; H122 0.58 3.70 16.10; H123 -1.45 1.70 17.60; C124 1.44 5.17 19.51; C125 1.62 4.23 20.58; C126 2.91 3.92 21.26; C127 3.28 5.00 22.28; C128 0.31 3.75 20.92; C129 -0.65 4.37 20.07; C130 0.05 5.26 19.19; H131 2.22 5.74 19.04; H132 3.70 3.83 20.51; H133 2.83 2.95 21.76; H134 3.39 5.97 21.80; H135 2.51 5.10 23.05; H136 4.23 4.76 22.78; H137 0.10 3.03 21.69; H138 -1.72 4.20 20.08; H139 -0.37 5.88 18.42"}, "notes_on_the_results": {"doubts": ["Its saddle wasn't followed down to the reactants and the products."]}}], "not_searched": ["No further reaction was searched, since in the learned potential the precursor reacts freely with the face itself."], "rates": {"celsius": [150, 250, 350], "gas_pressure_Pa": 10, "log10_collisions_with_a_site_per_second": [4.2, 4.1, 4.1], "the_whole_molecule": {"vibrations": "estimated", "entropy_of_adsorption_J_per_mol_K_at_250_C_and_1_bar": -198, "desorption": {"log10_prefactor_per_second_at_250_C": 18.2, "arrhenius_activation_energy_eV_at_250_C": {"r²SCAN+rVV10": 0.86, "rev-vdW-DF2": 0.75, "optB88-vdW": 1.07}, "log10_rate_constant_per_second": {"r²SCAN+rVV10": [8.0, 9.9, 11.3], "rev-vdW-DF2": [9.3, 11.0, 12.2], "optB88-vdW": [5.4, 7.9, 9.5], "spread": [3.9, 3.1, 2.7]}}, "log10_share_of_sites_taken_if_it_did_not_react": {"r²SCAN+rVV10": [-3.8, -5.8, -7.2], "rev-vdW-DF2": [-5.1, -6.9, -8.1], "optB88-vdW": [-1.3, -3.8, -5.5], "spread": [3.8, 3.1, 2.6]}}, "reactions": [{"equation": "Ru(EtCp)₂ → C₁₄H₁₇Ru* + H*, by C–H scission", "note": "By r²SCAN+rVV10 at 150 °C its H could return within a second, so its rate holds only if that H is carried off.", "vibrations": "estimated", "over_its_transition_state_from_the_bound_molecule": {"log10_prefactor_per_second_at_250_C": 13.1, "arrhenius_activation_energy_eV_at_250_C": {"r²SCAN+rVV10": 0.59, "rev-vdW-DF2": 0.52, "optB88-vdW": 0.67}, "log10_rate_constant_per_second": {"r²SCAN+rVV10": [6.1, 7.4, 8.3], "rev-vdW-DF2": [6.9, 8.0, 8.9], "optB88-vdW": [5.1, 6.6, 7.7], "spread": [1.8, 1.4, 1.2]}}, "log10_reverse_rate_constant_per_second": {"r²SCAN+rVV10": [0.4, 2.8, 4.4], "rev-vdW-DF2": [1.0, 3.3, 4.8], "optB88-vdW": [1.2, 3.5, 5.0], "spread": [0.8, 0.7, 0.6]}, "log10_chance_that_a_colliding_molecule_reacts_before_it_leaves": {"r²SCAN+rVV10": [-1.9, -2.5, -2.9], "rev-vdW-DF2": [-2.4, -3.0, -3.3], "optB88-vdW": [-0.5, -1.3, -1.9], "spread": [1.9, 1.7, 1.4]}, "log10_rate_per_site_per_second": {"r²SCAN+rVV10": [2.3, 1.6, 1.2], "rev-vdW-DF2": [1.8, 1.2, 0.8], "optB88-vdW": [3.7, 2.8, 2.2], "spread": [1.9, 1.6, 1.4]}}]}}, "run_times": ["annealing of the layer with the learned potential PET-MAD and D3(BJ) (106 atoms): 341 s on 16 vCPUs (AMD EPYC).", "search for the precursor's poses on the layer with the learned potential PET-MAD and D3(BJ) (139 atoms): 859 s on 16 vCPUs (AMD EPYC).", "search for the precursor's reaction in the layer with the learned potential PET-MAD and D3(BJ) (139 atoms): 2,118 s on 16 vCPUs (AMD EPYC).", "r²SCAN+rVV10 relaxation of a molecule in the DFT code, with the learned potential PET-MAD choosing the steps (33 atoms): 253 s on 16 vCPUs (AMD EPYC).", "r²SCAN+rVV10 single point of a molecule in the DFT code, with a search for lower electronic states (33 atoms): 33 s on 16 vCPUs (AMD EPYC).", "r²SCAN+rVV10 relaxation, with the learned potential PET-MAD choosing the steps, 6 runs (106 to 139 atoms): 69 to 524 s each on 16 vCPUs (Intel Xeon).", "anneals by molecular dynamics, and relaxations with a learned potential, and not DFT, 3 runs (139 atoms): 150 to 185 s each on one shared H100.", "r²SCAN+rVV10 single point, with a search for lower electronic states, 4 runs (106 to 139 atoms): 355 to 1,137 s each on 16 vCPUs (AMD EPYC, Intel Xeon).", "r²SCAN+rVV10 search for a saddle in the DFT code, with the learned potential PET-MAD choosing the steps, 2 runs (139 atoms): 251 to 734 s each on 16 vCPUs (Intel Xeon).", "rev-vdW-DF2 single point, with a search for lower electronic states, 4 runs (106 to 139 atoms): 223 to 680 s each on 16 vCPUs (AMD EPYC, Intel Xeon).", "optB88-vdW single point, with a search for lower electronic states, 4 runs (106 to 139 atoms): 302 to 495 s each on 16 vCPUs (Intel Xeon).", "rev-vdW-DF2 single point of a molecule in the DFT code, with a search for lower electronic states (33 atoms): 31 s on 16 vCPUs (Intel Xeon).", "optB88-vdW single point of a molecule in the DFT code, with a search for lower electronic states (33 atoms): 23 s on 16 vCPUs (AMD EPYC)."]}